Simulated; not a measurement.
{"formula": "Ag3Ge5P6", "space_group": "I-43m", "property": "electric field gradients and quadrupole couplings", "method": {"name": "r²SCAN", "program": "dft", "known_error": "In our tests on 74 crystals, 83 quadrupole couplings of various elements lay typically 10% from the measured ones, and within 25% four times in five, though small ones can be far off."}, "notes": ["The gradients are for atoms at rest. Vzz is the tensor's principal value of largest size. A coupling is the size of eQVzz/h, for the isotope's tabulated quadrupole moment Q (Stone, IAEA, INDC(NDS)-0833, 2021). A site's number counts its element's sites in the structure's order."], "structure": {"cell": {"a": 10.358}, "sites": [["Ag", "12e", 0.1951, 0, 0], ["Ge", "8c", 0.2123, 0.2123, 0.2123], ["Ge", "12d", 0.25, 0.5, 0], ["P", "24g", 0.1284, 0.1284, 0.6391]], "relaxed_in": "r²SCAN", "starting_structure": "a measured one from the Crystallography Open Database"}, "values": {"sites": {"Ag": {"Vzz_1e21_V_per_m2": 10.1, "asymmetry": 0.32}, "Ge1": {"Vzz_1e21_V_per_m2": -7.47, "asymmetry": 0.0, "Vzz_axis": "along ⟨111⟩", "isotope": "73Ge", "quadrupole_coupling_size_MHz": 35.4, "highest_NQR_line_MHz": 5.9}, "Ge2": {"Vzz_1e21_V_per_m2": 0.89, "asymmetry": 0.0, "Vzz_axis": "along ⟨100⟩", "isotope": "73Ge", "quadrupole_coupling_size_MHz": 4.24, "highest_NQR_line_MHz": 0.707}, "P": {"Vzz_1e21_V_per_m2": -4.81, "asymmetry": 0.62}}}, "ground_state": {"method": "r²SCAN", "program": "dft", "energy_above_hull_meV_per_atom": 0, "magnetic_order": "none"}, "notes_on_the_results": {"notes": ["By Löwdin's projections, Ge1's p orbital along the axis of Vzz holds 1.00 electrons, and the two across it 0.74 each on average; Ge2's p orbital along the axis of Vzz holds 0.81 electrons, and the two across it 0.82 each on average. These counts move charge from anions to cations, so they compare only between sites with like neighbours, and to about 0.03 electron. In our tests such counts followed large changes of a gradient, but not always those of about 10%.", "The remaining notes are on the crystal's structure and ground state.", "At its size, the gap in r²SCAN is typically 20 to 40% too narrow, by our tests, and can be under half the real one."]}, "run_times": {"this_property": ["r²SCAN single point with electric field gradients (28 atoms, 5×5×5 k-mesh): 30 s on 4 vCPUs (AMD EPYC).", "r²SCAN single point (28 atoms, 5×5×5 k-mesh): 49 s on 4 vCPUs (AMD EPYC).", "Together these used 5.3 vCPU-minutes."]}}